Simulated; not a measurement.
{"formula": "SrMn2O4", "space_group": "Pmmn", "property": "magnetic ground state among collinear orders", "method": {"name": "r²SCAN+U (U = 1.7 eV on Mn)", "program": "dft", "known_error": "On oxides and halides with a U in our tests, it told rightly whether a magnet has a net moment or is an antiferromagnet in 158 of 184, missed measured ordered moments by 0.3 μB on average, and gave an order to 10 of 11 that really have none. Its competing phases and elements may have used any of our builds. Put on one zero, their energies agreed within 0.13 meV per atom in nine of ten, but about one magnetic run in fifty ended in another state."}, "notes": ["The moments are spins alone, and a site's is that within a sphere whose radius is about 0.4 of its atom's shortest bond.", "A label such as Mn1 counts that element's sites, in the structure's order.", "In our tests on oxides, the gap in r²SCAN with a U missed measured ones by 0.5 eV on average, and was about as often too wide as too narrow."], "caution": "Some of these results are doubtful; see the notes after them.", "values": {"magnetic_order": "antiferromagnetic", "kind_of_order_is_decided_in_this_method": true, "net_moment_μB_per_formula_unit": 0.0, "site_moments_μB": {"Mn1": [3.26, -3.26], "Mn2": [3.3, -3.3], "O1": [0.05, -0.05], "O2": [0.03, -0.03], "O3": [0.04, -0.04]}, "list_of_orders": [{"order": "the ground state's order (spins opposed in all of the Mn1–Mn1 pairs at 2.84 Å, all of the Mn2–Mn2 pairs at 5.56 Å, none of the Mn1–Mn1 pairs at 5.71 Å and none at 5.78 Å)", "energy_meV_per_magnetic_atom": -52}, {"order": "spins opposed in all of the Mn1–Mn1 pairs at 2.84 Å, all of the Mn2–Mn2 pairs at 5.56 Å, none of the Mn1–Mn1 pairs at 5.71 Å and all at 5.78 Å", "energy_meV_per_magnetic_atom": -52}, {"order": "spins opposed in all of the Mn1–Mn1 pairs at 2.84 Å, none of the Mn2–Mn2 pairs at 5.56 Å, all of the Mn1–Mn1 pairs at 5.71 Å and none at 5.78 Å", "energy_meV_per_magnetic_atom": -52}, {"order": "parallel spins", "energy_meV_per_magnetic_atom": 0}]}, "structure": {"origin_choice": 2, "cell": {"a": 5.649, "b": 11.562, "c": 5.702}, "sites": [["Sr", "2a", 0.25, 0.25, 0.1733], ["Sr", "2b", 0.25, 0.75, 0.3928], ["Mn", "4c", 0, 0, 0], ["Mn", "4e", 0.25, 0.0099, 0.5227], ["O", "4e", 0.25, 0.0941, 0.8715], ["O", "4e", 0.25, 0.5905, 0.1235], ["O", "8g", 0.0012, 0.5983, 0.6166]], "relaxed_in": "r²SCAN+U (U = 1.7 eV on Mn)", "starting_structure": "a guess, made by putting other elements into another crystal's structure, and relaxing or resizing it with learned potentials"}, "ground_state": {"method": "r²SCAN+U", "program": "dft", "energy_above_hull_meV_per_atom": 9}, "notes_on_the_results": {"notes": ["By their coarse meshes of k-points, the list's energies can be several meV off.", "Spins are opposed in all of the Mn1–Mn1 pairs at 2.82 Å and in all of the Mn2–Mn2 pairs at 2.85 Å.", "This is the lowest state found from 49 collinear starts. The list's distances and energies, per Mn, are from rougher runs with fewer k-points, on the structure relaxed from parallel spins. With the two compared states relaxed and with the full k-points, this state lies 54 meV per Mn below parallel spins. The list leaves out further states, from −52 up.", "In its magnetic order, a distortion shifts atoms by up to 0.09 Å, which is averaged out in the structure that is given. Before that averaging, Mn1 has 6 O (4 at 1.89 to 1.93 and 2 at 2.41 to 2.52 Å).", "The electrons with a U may settle in several states, and this is the lowest that a search found in this cell."]}}